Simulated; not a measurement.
{"step": "Ru(acac)2(CO)2* + H* → Ru(acac)(CO)2* + Hacac*", "abbreviations": {"Hacac": "acetylacetone (enol), C5H8O2", "acac": "acetylacetonate, C5H7O2"}, "face": "Ru(0001)", "about": "Part of a network of reactions for the thermal atomic layer deposition of Ru on itself. The slab was cut from the crystal at rev-vdW-DF2's lattice (a = 2.711, c = 4.276 Å), and is 6.4 Å thick, with its lowest 50% of atoms held. In rev-vdW-DF2's tests of this slab with Cl, CO and an adatom, a finer k-mesh than the energies' moved an energy of adsorption by up to 0.01 eV (0.5%), a wider cell (where the site was the same) by 0.01 eV (0.6%), and more held layers by 0.07 eV (3.3%), where the percentages are of those energies' mean size.", "method": "Plane-wave PAW DFT in our DFT code. rev-vdW-DF2 made the structures and vibrations, from starts that learned potentials proposed, and r²SCAN+rVV10, optB88-vdW and RPBE are single points on those structures. optB88-vdW is close kin to rev-vdW-DF2, so their agreement shows little, and RPBE has no dispersion, so it binds large fragments too weakly. A star marks what is adsorbed. Each fragment is alone in its cell on a clean face, where a film that grows is crowded and rough. Energies are electronic, with no zero-point energy unless they say so. The slab is Ru100, with its lowest 50 atoms held, in a cell of 1.59 nm² by 27.5 Å, with a dipole correction. Its k-mesh is 2×2 shifted for structures and 3×3 shifted for energies, which are extrapolated from a Gaussian smearing of 0.2 eV. Each energy had a search for lower electronic states. rev-vdW-DF2's also tested for a magnet, and the other methods have spin only where it found one. Wavenumbers are with the slab held still, so by the reduced mass the stretch of a bond to one of its atoms is too low, by up to about half where that atom is much the lighter. Reactants and products are each at their lowest found, and apart, from runs that aren't among those timed here. For a metal complex that any cycle doses, a whole silane, H2, O2, O3 and N2O, that is only among the forms in which it lands from the gas. Atoms count as bonded within 1.22 times the sum of their covalent radii plus 0.1 Å, and hollows of different stacking aren't told apart.", "search": "The learned potential PET-MAD began 64 scans, and refined the lowest. Another learned potential climbed from 32 copies of the lowest tops. DFT tried 2 of the lowest paths, and a lower one may exist. Moves between sites and conformers are taken to be faster than the step. One calculator jumped between all these structures, which is the likely cause of any warning on its trajectory's energy.", "known_errors": ["Against 15 barriers of small molecules on Ru, Rh, Ir and NiAl, derived from measurements (three are those of functionals that match molecular beams, one of them RPBE), the mean absolute error was 0.41 eV (46% of the mean size) in rev-vdW-DF2, 0.50 (55%) in r²SCAN+rVV10, 0.35 (39%) in optB88-vdW and 0.16 (18%) in RPBE. On average rev-vdW-DF2 put the 7 from the gas 0.56 eV (77%) too low, the 5 splittings on the surface 0.29 eV (31%) too low and the 3 recombinations 0.28 eV (22%) too high. In rev-vdW-DF2, 29 differences between them of over 0.2 eV (0.87 on average) were 58% off, and 86% had the right sign. So rev-vdW-DF2 missed our pass mark (0.2 eV and 25%, with differences under 50% off and 85% right in sign). RPBE met it. Trends between faces are barely tested. No measured case had a halogen, a precursor or a large ligand, or was on Mo or a silicide.", "In all 26 whole reactions that were checked against tabulated enthalpies (of metal halides, carbonyls and RuO₄), all four methods put the way from the gaseous precursor to the film too far uphill, by a mean 1.6 to 1.9 eV a molecule (47% to 57% of the mean size). Their spread doesn't show this error, and how it's shared among the steps is unknown.", "A random 162 steps were searched again on PET-MAD alone, about three times as hard and from another seed. In rev-vdW-DF2 its top was over 0.1 eV lower (about 14% of a typical barrier) in 24, and that much higher in 11. Only 10 of the lower ones were converged saddles that lead to the products, and those were at most 0.5 eV lower.", "As a test of the program alone, VASP made r²SCAN+rVV10 single points on the same structures for 1099 steps of smaller fragments without spin. Its barriers differed from our DFT code's by a mean 0.004 eV (0.6% of their mean size), and by at most 0.03."], "outcome": "On the lowest proposed path DFT couldn't converge this step's saddle, so the barrier is only an estimate, which may be too high or too low. The top is no stationary point: DFT relaxed it with its reacting coordinates held where PET-MAD's path was highest, and with springs on any other bond within the adsorbate that was about to part. Its distances from the slab were held too, as a first relaxation slid away from that point or was otherwise unsound. ", "reaction_energy_eV": {"rev-vdW-DF2": -1.14, "r²SCAN+rVV10": -1.0, "optB88-vdW": -0.97, "RPBE": -0.4, "range": "0.74 eV, 84% of their mean size (0.17 eV without RPBE)", "signs": "agree"}, "in_rev-vdW-DF2": {"apart": {"Ru(acac)2(CO)2*": "Ru to 1 Ru; O to 1 Ru (×3); C to 1 Ru (×2); H to 1 Ru; C to 2 Ru", "H*": "H to 3 Ru", "Ru(acac)(CO)2*": "Ru to 3 Ru; C to 1 Ru (×3); O to 1 Ru; C to 3 Ru", "Hacac*": "C to 1 Ru (×3); O to 1 Ru (×2)"}, "at_the_top": {"bonds_to_the_slab_Å": {"Ru1–Ru(s)": [2.67, 2.87, 2.94], "C6–Ru(s)": [2.25], "O7–Ru(s)": [2.04], "C8–Ru(s)": [2.21], "C10–Ru(s)": [2.32], "O15–Ru(s)": [2.15, 2.24], "C32–Ru(s)": [1.99, 2.35], "O33–Ru(s)": [2.39], "H34–Ru(s)": [1.84, 1.89, 1.9]}, "own_bonds_Å": {"C2–C6": 1.51, "C6–O7": 1.34, "C6–C8": 1.46, "C8–C10": 1.45, "C10–C11": 1.5, "C10–O15": 1.34, "C16–C20": 1.51, "Ru1–O21": 2.08, "C20–O21": 1.27, "C20–C22": 1.4, "C22–C24": 1.4, "C24–C25": 1.5, "Ru1–O29": 2.11, "C24–O29": 1.28, "Ru1–C30": 1.83, "C30–O31": 1.16, "Ru1–C32": 1.99, "C32–O33": 1.24}, "bader_charge_e": -1.53, "bader_charges_e": {"Ru1": 0.88, "C2": 0.01, "C6": 0.57, "O7": -1.01, "C8": -0.13, "C10": 0.54, "C11": 0.03, "O15": -1.07, "C16": 0.01, "C20": 0.76, "C22": -0.06, "C24": 0.76, "C25": 0.02, "O29": -1.09, "C30": 0.91, "O31": -1.12, "C32": 0.51, "O33": -1.09}, "work_function_eV": {"clean": 5.29, "with_it": 4.11}, "d_band_centre_of_the_bonded_atoms_when_clean_eV": -1.46, "largest_move_of_a_slab_atom_Å": 0.12, "wavenumbers_cm-1": "46i 19i 43 51 61 63 70 79 91 99 103 113 128 130 143 149 156 164 172 205 207 217 235 248 250 256 261 285 307 332 357 372 389 410 424 427 445 475 496 533 537 555 558 569 600 646 657 739 768 785 851 868 932 933 946 971 985 995 1000 1004 1006 1017 1018 1117 1158 1161 1177 1248 1261 1283 1342 1346 1348 1349 1365 1381 1401 1411 1418 1419 1420 1422 1429 1442 1467 1512 1552 1928 2763 2908 2927 2951 2953 2991 3005 3008 3012 3014 3031 3048 3049 3116"}}, "notes": ["Ru(acac)2(CO)2* is taken as it lands from the gas, with no full bond from its Ru to the slab. A form with one may be much lower, and may be the one in which it lands on another face.", "Whatever has over nine atoms other than H is in a wider cell than the rest. Each energy is taken against its own cell's clean slab."], "doubts": ["Some of these results are doubtful; see the notes after them."], "notes_on_the_results": {"doubts": ["Ru(acac)(CO)2* has a ligand that touches its Ru only by another atom than the usual C, which is 2.64 Å away."]}, "run_times": ["a search for a fragment's poses with the learned potential PET-MAD (133 atoms): 1,183 s on 16 vCPUs (AMD EPYC).", "a search for a step's saddles with the learned potential PET-MAD (134 atoms): 4,891 s on 16 vCPUs (AMD EPYC).", "rev-vdW-DF2 search for a saddle and its ends in our DFT code, with the learned potential PET-MAD choosing the steps (134 atoms): 10,078 s on 16 vCPUs (AMD EPYC).", "rev-vdW-DF2 relaxation of a slab in our DFT code (100 atoms): 82 s on 16 vCPUs (AMD EPYC).", "rev-vdW-DF2 single point on a slab in our DFT code, with a search for lower electronic states, 2 runs (100 atoms): 43 to 1,062 s each on 16 vCPUs (AMD EPYC).", "r²SCAN+rVV10 single point on a slab in our DFT code, with a search for lower electronic states, 2 runs (100 to 134 atoms): 330 to 655 s each on 16 vCPUs (AMD EPYC).", "optB88-vdW single point on a slab in our DFT code, with a search for lower electronic states, 2 runs (100 to 134 atoms): 94 to 201 s each on 16 vCPUs (AMD EPYC).", "RPBE single point on a slab in our DFT code, with a search for lower electronic states, 2 runs (100 to 134 atoms): 73 to 184 s each on 16 vCPUs (AMD EPYC).", "searches for saddles and their ends with a learned potential, and not DFT (134 atoms): 34 s on one shared H100.", "rev-vdW-DF2 relaxation of a held top in our DFT code, with the learned potential PET-MAD choosing the steps (134 atoms): 216 s on 16 vCPUs (AMD EPYC).", "a run of our DFT code that needed more memory (134 atoms): 1,361 s on 16 vCPUs (AMD EPYC).", "rev-vdW-DF2 single point on a slab in our DFT code, with a search for lower electronic states (134 atoms): 917 s on 32 vCPUs (Intel Xeon).", "rev-vdW-DF2 force constants of an adsorbate by finite differences in our DFT code, 6 runs (134 atoms): 1,692 to 2,468 s each on 16 vCPUs (AMD EPYC, Intel Xeon)."]}